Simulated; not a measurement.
{"formula": "Ni2RhPt", "space_group": "I-4m2", "property": "electric field gradients and quadrupole couplings", "method": {"name": "r²SCAN", "program": "our DFT code", "known_error": "These runs use our DFT code's usual PAW data, as the ground state did."}, "notes": ["The gradients are for atoms at rest. Vzz is the tensor's principal value of largest size. A coupling is the size of eQVzz/h, for the isotope's tabulated quadrupole moment Q (Stone, IAEA, INDC(NDS)-0833, 2021). A site's number counts its element's sites in the structure's order.", "Spin–orbit coupling is left out, which can move the gradients at and beside Pt. In our tests it moved some heavy elements' by next to nothing, and Bi's in Bi₂Se₃ by over half.", "We haven't compared a gradient at Pt with measurement, so the known error doesn't cover it.", "The gradients are those of the magnetic state, whose order, uneven filling of the orbitals or slight distortion can give a site a gradient or an asymmetry that the structure's symmetry forbids. Where it makes a site's atoms differ, the largest is given. An NQR line leaves out the hyperfine field of that order, which would split it.", "The remaining notes are on the crystal's structure and ground state.", "The magnetic orders were compared without spin–orbit coupling, which is strong on Rh, and can change which is lowest.", "r²SCAN can give a metal moments that are too large, or that the real one lacks, and can choose the wrong order."], "caution": "Some of these results are doubtful; see the notes after them.", "values": {"sites": {"Ni1": {"Vzz_1e21_V_per_m2": 0.61, "asymmetry": 0.0, "isotope": "61Ni", "quadrupole_coupling_size_MHz": 2.39, "highest_NQR_line_MHz": 1.19}, "Ni2": {"Vzz_1e21_V_per_m2": -1.5, "asymmetry": 0.0, "isotope": "61Ni", "quadrupole_coupling_size_MHz": 5.87, "highest_NQR_line_MHz": 2.93}, "Rh": {"Vzz_1e21_V_per_m2": -1.53, "asymmetry": 0.0}, "Pt": {"Vzz_1e21_V_per_m2": -4.45, "asymmetry": 0.0, "Vzz_axis": "along c"}}}, "structure": {"cell": {"a": 3.678, "c": 7.558}, "sites": [["Ni", "2a", 0, 0, 0], ["Ni", "2c", 0, 0.5, 0.25], ["Rh", "2b", 0, 0, 0.5], ["Pt", "2d", 0, 0.5, 0.75]], "relaxed_in": "r²SCAN", "starting_structure": "a calculated one from the Alexandria database"}, "ground_state": {"method": "r²SCAN", "program": "our DFT code", "energy_above_hull_meV_per_atom": 20, "magnetic_order": "ferromagnetic"}, "notes_on_the_results": {"notes": ["By Löwdin's projections in our DFT code, Pt's d orbitals hold 8.98 electrons, and dxy + dx²−y² − (dxz + dyz)/2 − dz² is +0.02, with z along the axis of Vzz. These counts move charge from anions to cations, so they compare only between sites with like neighbours, and to about 0.03 electron. A positive imbalance makes Vzz more positive, but uneven p orbitals, which aren't counted, often outweigh it.", "The gradient at Pt is what is left of large parts that cancel.", "The gradient at Ni1 and Ni2 is less sure than the known error says. In our repeats of gradients over 0.3 × 10²¹ V/m² that passed our other checks, our DFT code's and VASP's sizes differed by over a quarter at 17 of 48 sites of Ni, against 4% of the sites of most other elements.", "At Ni1, Ni2 and Rh, a coarser mesh of k-points may change the gradient by up to a quarter, or by 0.04 × 10²¹ V/m² where it is small."]}, "run_times": {"this_property": ["Our DFT code, r²SCAN single point with electric field gradients (4 atoms, 21,296 k-points, spin-polarised): 3.2 min on 16 vCPUs (Intel Xeon).", "Our DFT code, r²SCAN single point with electric field gradients on a coarser k-mesh as a check (4 atoms, 7,776 k-points, spin-polarised): 3.9 min on 4 vCPUs (Intel Xeon).", "Our DFT code, r²SCAN single point (4 atoms, 3,888 k-points, spin-polarised): 1.7 min on 4 vCPUs (AMD EPYC).", "Together these used 74 vCPU-minutes."]}}